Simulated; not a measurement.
{"formula": "Sc2MnZnC", "space_group": "P4/mmm", "property": "optical response and colour of a metal", "method": {"name": "r²SCAN", "program": "dft", "known_error": "In our tests on 21 metals, its reflectance near 633 nm missed the measured one by 4 percentage points in the median, but by 19 to 28 in copper, TiN and AuAl₂, and in an earlier test by 38 in VN."}, "notes": ["The spectrum is that of independent particles, without local fields or spin–orbit coupling. The free electrons' damping isn't calculated, but taken as 0.1 eV. The transitions between bands are smeared by 0.1 eV, and their lifetimes, which would smooth peaks and dips, are left out.", "A reflectance is a flat surface's at normal incidence, and the colour is that of its mirror reflection in daylight. They and ε are means over polarisations. The film is free-standing and has that mean ε, and the sunlight is AM1.5G. The sphere is far smaller than the wavelength, and a value for a range is a mean over photon energy. The dip is the lowest clear local minimum from 390 to 750 nm, and its place is only rough.", "These are the figures of the magnetic order that is given, and can change much with that order. The plasma energy and colour can be far off if the moments are false.", "The lowest plasmon is taken as the first energy at which ε₁ rises through zero with an ε₂ under 2, or under 5 if that zero is sharp. The strongest peak of energy loss can lie far higher. Over 8 eV ε₁ often grazes zero, so the plasmon can be many eV wide, and another zero could have counted. Its energy hasn't been tested against measurement.", "The remaining notes are on the crystal's structure and ground state.", "r²SCAN can give a metal moments that are too large, or that the real one lacks, and can choose the wrong order."], "structure": {"cell": {"a": 4.517, "c": 3.896}, "sites": [["Sc", "2e", 0, 0.5, 0.5], ["Mn", "1a", 0, 0, 0], ["Zn", "1c", 0.5, 0.5, 0], ["C", "1b", 0, 0, 0.5]], "relaxed_in": "r²SCAN", "starting_structure": "a calculated one from the Open Quantum Materials Database"}, "values": {"unscreened_plasma_energy_of_free_electrons_eV": 3.45, "least_unscreened_plasma_energy_over_polarisations_eV": 3.33, "polarisation_of_plasmon_and_onset": "none, as they are those of the mean ε", "lowest_plasmon_eV": 14.3, "interband_onset_eV": null, "reflectance_percent": {"450 nm": 46, "550 nm": 46, "633 nm": 42, "650 nm": 45}, "permittivity_at_633_nm": {"ε1": 2.7, "ε2": 13}, "dip_in_reflectance": {"wavelength_nm": 620, "reflectance_percent": 41}, "interband_ε2": {"0.5 eV": 11, "0.75 eV": 18, "1 eV": 19, "1.25 eV": 15, "1.5 eV": 18, "2 eV": 13, "3 eV": 11, "5 eV": 7.0}, "colour_CIELAB": {"L*": 73, "a*": -3, "b*": 0, "C*": 3}, "sunlight_absorbed_by_an_opaque_piece_percent": 52, "daylight_through_a_10_nm_film_percent": 30, "width_of_hyperbolic_range_eV": 0.0, "absorption_of_a_small_sphere_in_water_um2_per_um3": {"400 to 700 nm": 17, "700 to 1350 nm": 6.0}, "mean_interband_ε2_from_800_to_2500_nm": 17}, "ground_state": {"method": "r²SCAN", "program": "dft", "energy_above_hull_meV_per_atom": 0, "magnetic_order": "antiferromagnetic"}, "notes_on_the_results": {"notes": ["The free electrons' plasma energy is 3.45 eV (3.3 across c and 3.7 along c). The mean ε₁ first rises through zero at 0.68 eV, but with an ε₂ of 18 that is too damped to count as a plasmon. The lowest zero that is sharp, or has little loss, is the plasmon at 14.30 eV.", "Up to 8 eV, the mean ε₂ of the transitions between bands has local peaks of 21 at 0.9 eV and 21 at 1.6 eV. It is already over 1 at 0.3 eV, the lowest energy that is looked at, so no onset is given. A clear window, in which it stays under 1 just above the plasmon, is looked for only where the plasmon lies under 5 eV.", "At 633 nm, by axis, ε is 2.7 + 10i across c and 2.6 + 19i along c. Depending on the polarisation, it reflects 38% across c and 51% along c, a contrast of 12 points by the unrounded values.", "Between 0.5 and 5 eV, a small sphere of it in water absorbs with its most prominent peak at 1.91 eV, where its cross-section for each volume is 14 μm² per μm³ and ε is 0.45 + 10i for the polarisation that absorbs most. By 5 eV that cross-section has risen further, to 61. The sphere's plasmon needs ε₁ near −3.5 and a small ε₂.", "From 4.32 eV to 5.17 eV, ε₁ is negative for one polarisation and positive for another, and that is the widest of several such stretches. But to count as hyperbolic it has to be larger in size than ε₂ in both, and no such range is 0.05 eV wide. Within that stretch it comes nearest at 4.92 eV, where ε is −0.64 + 6.8i across c and 1.4 + 7.6i along c."]}, "run_times": {"this_property": ["r²SCAN single point with independent-particle optics (10 atoms, 576 k-points, 134 bands, k·p interpolation between the k-points, spin-polarised): 60 s on 16 vCPUs (AMD EPYC)."]}}